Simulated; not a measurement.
{"formula": "LaNiAg2", "space_group": "Cmcm", "property": "plasma frequency and Fermi velocity", "method": {"name": "r²SCAN", "program": "The DFT code and BoltzTraP2 26.3.1", "known_error": "In our tests on 28 metals, its plasma frequencies missed the measured ones by 13% in the median and were mostly too high, most of all in the magnets Fe and FeSn, at 1.7 and 2.6 times the measured."}, "notes": ["BoltzTraP2 interpolated the bands from 1475 irreducible k-points. The sums over the Fermi surface are at 300 K, without spin–orbit coupling. The plasma frequency is Drude's, unscreened. All electrons are taken to have one mean free path λ, which isn't calculated. Correlations that make electrons heavier are left out."], "structure": {"cell": {"a": 4.286, "b": 9.708, "c": 7.695}, "sites": [["La", "4c", 0, 0.062, 0.25], ["Ni", "4c", 0, 0.7841, 0.25], ["Ag", "8f", 0, 0.3502, 0.0552]], "relaxed_in": "r²SCAN", "starting_structure": "a calculated one from the Alexandria database"}, "values": {"plasma_frequency_eV": 3.58, "rms_fermi_velocity_1e5_m_per_s": 4.53, "resistivity_times_mean_free_path_1e-16_ohm_m2": 18.2, "lowest_plasma_frequency_eV": 2.42, "highest_plasma_frequency_eV": 4.13, "resistivity_times_mean_free_path_along_best_axis_1e-16_ohm_m2": 14.3, "resistivity_times_mean_free_path_along_worst_axis_1e-16_ohm_m2": 35.3}, "ground_state": {"method": "r²SCAN", "program": "dft", "energy_above_hull_meV_per_atom": 55, "magnetic_order": "none"}, "notes_on_the_results": {"notes": ["The plasma frequency is 4.13 eV along c, 3.94 along a and 2.42 along b, with a root mean square of 3.58. On their own k-mesh, these sums have 0.48 states per eV and atom at the Fermi level.", "The resistivity times λ is 14.3 × 10⁻¹⁶ Ω m² along c, 15.0 along a and 35.3 along b, with a harmonic mean of 18.2."]}, "run_times": {"this_property": ["r²SCAN single point with band energies (8 atoms, 288 k-points, bands at 90 k-points): 20 s on 4 vCPUs (AMD EPYC).", "r²SCAN single point with band energies, 7 runs (8 atoms, 288 k-points): from 12 s (bands at 228 k-points) to 23 s (bands at 737 k-points) on 16 vCPUs (AMD EPYC), summing to 2.1 min.", "BoltzTraP2, band interpolation and Boltzmann transport, 4 runs (8 atoms, 6 bands): from 5 s (90 irreducible k-points) to 11 s (1,475 irreducible k-points) on 4 vCPUs (AMD EPYC), summing to 26 s.", "Together these used 36 vCPU-minutes."]}}